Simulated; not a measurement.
{"subject": "A step of wet etching: the Si–Cl bond of Si(SiH₃)₃–Cl, attacked in water by OH⁻, with no further water molecules", "context": "The cluster is a free molecule that stands for one site of silicon after a halogen's etch, with no lattice to hold it. The etchant is met in TMAH, KOH and ammonia baths. Clusters and etchants are crossed systematically, so this needn't be a workable etch, and one step's rate isn't a film's etch rate.", "cluster_smiles": "[SiH3][Si:1]([SiH3])([SiH3])[Cl:2]", "etchant_smiles": "[OH-:3]", "numbered_atoms": "1 is the centre, 2 leaves it, and 3 or an atom like it attacks. Protons on N, O, S and halogens are free to move, so the names are of the starting forms.", "total_charge": -1, "method": {"search": "A learned potential (OrbMol-v2), with a correction for the solvent that we fitted to DFT, searched at random for the complexes, intermediates and saddles, with protons passing directly or by way of the other molecules. It kept only paths on which the named etchant breaks the named bond, though a water may bind the centre too, and which leave the cluster's other bonds whole. So an attack by another of the molecules, on another bond or on a capping group may be faster. Most of that search ran on a quicker network that we taught to copy the potential, which then refined the lowest. All structures are closed shells, so no path by way of radicals, or of the solid's own electrons and holes, was searched.", "structures_and_vibrations": "B3LYP-D4 in PySCF, in a C-PCM continuum of water with SMD's radii (but at least 2 Å for metals), then converged the lowest candidates, followed each saddle downhill to both its ends by relaxations in short steps, and gave the vibrations, by differences of its forces. Its basis is def2-SVP on H to F, and def2-TZVP on heavier atoms without the main groups' f functions, with diffuse functions on N, chalcogens and halogens. Every structure, vibration and energy here is from DFT or beyond. ", "energies": "Final energies are single points by PySCF, in the def2-TZVPD basis with density fitting, in SMD's continuum of water at 25 °C, with SMD18's radii for Br and I and at least 2 Å for each metal. Elements past Kr have def2's scalar-relativistic core potentials, and there is no other relativity, no spin–orbit coupling and no counterpoise correction. The second continuum is C-PCM, with 1.2 times the van der Waals radii (1.32 Å for H, and at least 2.4 Å for metals) and no surface tensions. The values in a vacuum are on the same structures. There most ions with two or more negative charges don't bind their last electrons, which only the basis holds in. CCSD(T) is a composite estimate of its basis limit in a vacuum, with ωB97M-V's solvation energy added: Hartree–Fock in quadruple zeta, MP2's correlation extrapolated from triple and quadruple zeta (both by PySCF), and Psi4's DLPNO-CCSD(T) less its local MP2 in triple zeta, with its normal cut-offs, but for a tight one on pairs and looser ones on triples. The bases are jun-cc-pV(n+d)Z for H, B to F and Al to Cl, cc-pwCVnZ for the d block, and aug-cc-pwCVnZ less its highest diffuse shell for the heavier p block, with core potentials from Cu on. The d block's outer cores and the heavier p block's d shells are correlated, and other cores are frozen. On 14 small reactions of ours, the local approximation was 0.014 eV (0.6% of their mean size) from canonical CCSD(T) on average, and at most 0.04 eV (3%), and bound every complex a little too weakly.", "charges_and_bond_orders": "Charges, Wiberg's bond orders (both in intrinsic atomic orbitals) and frontier levels are ωB97M-V's in SMD. Atoms are numbered by their lines in that point's own structure, and angles are in degrees.", "free_energies": "A free energy adds to each method's energy the zero-point and thermal terms of a rigid rotor and harmonic oscillator, with Grimme's free-rotor entropy for soft modes, at 1 mol/L. Each state is the lowest arrangement that was found for it, with no symmetry number or entropy of conformers, so values are for one bond. Changes of conformer and of hydrogen bonds, the moves of protons away from an intermediate's centre or within the reactants' and products' complexes, and a metal's uptake of water are all taken to be fast.", "barriers_and_rates": "The barrier is the largest rise in free energy along the path, from the separate reactants, their complex, or any intermediate that is reached before that rise's top. B3LYP-D4, with estimated thermal terms, judges which minima off the path are so reached. But where such a minimum seemed deep enough to raise the barrier, and its way in lay within about 30 kJ/mol of that top, ωB97M-V at 25 °C settles it for all methods. Every method's barrier is along the path that is lowest by ωB97M-V, which needn't be its own lowest. Rates are Eyring's, with no tunnelling or recrossing. The continuum is that of pure water at 25 °C at every temperature, which is a rough stand-in for a hot or concentrated bath, and its own entropy is counted in the energy. Bringing molecules together costs a gas's entropy here, so a barrier from the separate reactants probably grows too fast with temperature, by roughly 15 kJ/mol in 100 K, and these rates give no reliable activation energy."}, "known_errors": "These calculations missed their check against measurements, in every method. On 31 measured rates of molecules in water, ωB97M-V's barriers are 13 kJ/mol (17%) off on average, which is over a hundredfold in rate. It orders 49 of 53 clearly different pairs of molecules' rates rightly, but its differences are about as far off as the measured ones are large. Against 19 etch rates of Si, Ge and their compounds, each taken as one site's barrier, it's 27 kJ/mol (30%) off, and orders only 16 of 21 clear pairs rightly, so it doesn't predict selectivities. Its 22 activation energies are 30 kJ/mol (51%) too low on average. No molecule tested an oxidation, fluoride's attack on Si, or any bond of Si or Ge but Si–O, and nothing tested HfO₂, ZrO₂, a low-k film or any III–V compound but AlN. The continuum alone hydrates a small ion too weakly, so with few waters the separate reactants lie too high, by tens of kJ/mol where there are none, and the levels above them are too low. The barrier can still be much higher, with so little water to carry a proton or hydrate the group that leaves. Water's own path also runs in such a bath, so a barrier above water's doesn't mean that this etchant slows the step. In our own tests, three new searches in place of the one, with an earlier and less thorough way of following them up, moved 102 barriers by 4 kJ/mol (6%) on average, 13 of them by over 10, and by at most 26. Converging and vibrating the structures again in a triple-zeta basis on every atom moved 21 smaller cases' barriers by 1.2 kJ/mol (1.4%) on average, and by at most 4. The forces leave out the grid's response. Adding it, on a finer grid, moved 34 structures' free energies by 0.3 kJ/mol on average (0.4% of a typical barrier), and by at most 3.", "separate_reactants": {"about": "The zero of every level is the cluster alone at 1 mol/L, and the etchant together with its waters at 1 mol/L, each in the continuum.", "cluster": {"centre": "Si2", "centre's_charge": 0.22, "centre's_neighbours": [{"atoms": "Si2–Cl5", "group": "Cl, which leaves", "length_ang": 2.128, "bond_order": 0.82, "charge": -0.38, "hydrogen_bonds_accepted": 0}, {"atoms": "Si2–Si1", "group": "SiH₃", "length_ang": 2.348, "bond_order": 0.97, "charge": 0.42, "angle_from_the_leaving_atom": 107}, {"atoms": "Si2–Si3", "group": "SiH₃", "length_ang": 2.348, "bond_order": 0.97, "charge": 0.41, "angle_from_the_leaving_atom": 106}, {"atoms": "Si2–Si4", "group": "SiH₃", "length_ang": 2.348, "bond_order": 0.97, "charge": 0.42, "angle_from_the_leaving_atom": 107}], "highest_filled_eV": -9.617, "lowest_empty_eV": 0.582}, "etchant_with_its_waters": {"molecules": "OH⁻", "highest_filled_eV": -9.125}}, "mechanism": "direct: no adduct of the new group was found to lie on the path", "lowest_path_found": [{"point": "the reactants' complex", "molecules": "Si₄H₉Cl + OH⁻", "free_energy_at_25_C_kJ_per_mol": {"ωB97M-V": 18.1, "PBE0-D3(BJ)": 19.2, "r²SCAN-D4": 16.4, "LC-ωPBE-D3(BJ)": 20.4, "CCSD(T)": 19.0, "ωB97M-V in C-PCM": 21.5}, "energy_without_thermal_terms_by_ωB97M-V_kJ_per_mol": -8.8, "centre": "Si2", "centre's_charge": 0.22, "centre's_neighbours": [{"atoms": "Si2–Cl5", "group": "Cl, which leaves", "length_ang": 2.131, "bond_order": 0.81, "charge": -0.38, "hydrogen_bonds_accepted": 0}, {"atoms": "Si2–Si1", "group": "SiH₃", "length_ang": 2.347, "bond_order": 0.97, "charge": 0.41, "angle_from_the_leaving_atom": 106}, {"atoms": "Si2–Si3", "group": "SiH₃", "length_ang": 2.347, "bond_order": 0.97, "charge": 0.41, "angle_from_the_leaving_atom": 106}, {"atoms": "Si2–Si4", "group": "SiH₃", "length_ang": 2.347, "bond_order": 0.97, "charge": 0.41, "angle_from_the_leaving_atom": 106}]}, {"point": "held point 1", "what": "No lower saddle was found for this part, in which Si2–O6 forms and Si2–Cl5 breaks. In its place this is the structure relaxed with Si2–O6 held apart, from which DFT falls to the bonded side when it's let go.", "force_left_on_that_bond_eV_per_ang": 0.15, "free_energy_at_25_C_kJ_per_mol": {"ωB97M-V": 20.2, "PBE0-D3(BJ)": 24.6, "r²SCAN-D4": 17.6, "LC-ωPBE-D3(BJ)": 26.1, "CCSD(T)": 23.3, "ωB97M-V in C-PCM": 16.4}, "energy_without_thermal_terms_by_ωB97M-V_kJ_per_mol": -15.4, "centre": "Si2", "centre's_charge": 0.23, "centre's_neighbours": [{"atoms": "Si2–Cl5", "group": "Cl, which leaves", "length_ang": 2.149, "bond_order": 0.78, "charge": -0.41, "hydrogen_bonds_accepted": 0}, {"atoms": "Si2–Si1", "group": "SiH₃", "length_ang": 2.35, "bond_order": 0.97, "charge": 0.42, "angle_from_the_leaving_atom": 106}, {"atoms": "Si2–Si3", "group": "SiH₃", "length_ang": 2.351, "bond_order": 0.97, "charge": 0.42, "angle_from_the_leaving_atom": 106}, {"atoms": "Si2–Si4", "group": "SiH₃", "length_ang": 2.345, "bond_order": 0.98, "charge": 0.42, "angle_from_the_leaving_atom": 103}, {"atoms": "Si2–O6", "group": "OH", "length_ang": 3.365, "bond_order": 0.05, "charge": -1.25, "hydrogen_bonds_accepted": 0, "angle_from_the_leaving_atom": 172}]}, {"point": "the products' complex", "molecules": "Si₄H₁₀O + Cl⁻", "free_energy_at_25_C_kJ_per_mol": {"ωB97M-V": -123.9, "PBE0-D3(BJ)": -123.5, "r²SCAN-D4": -131.2, "LC-ωPBE-D3(BJ)": -118.0, "CCSD(T)": -121.9, "ωB97M-V in C-PCM": -172.1}, "energy_without_thermal_terms_by_ωB97M-V_kJ_per_mol": -159.5, "centre": "Si2", "centre's_charge": 0.53, "centre's_neighbours": [{"atoms": "Si2–Cl5", "group": "Cl, which leaves", "length_ang": 3.962, "bond_order": 0, "charge": -0.87, "hydrogen_bonds_accepted": 1}, {"atoms": "Si2–Si1", "group": "SiH₃", "length_ang": 2.348, "bond_order": 0.97, "charge": 0.38}, {"atoms": "Si2–Si3", "group": "SiH₃", "length_ang": 2.355, "bond_order": 0.95, "charge": 0.34}, {"atoms": "Si2–Si4", "group": "SiH₃", "length_ang": 2.355, "bond_order": 0.95, "charge": 0.34}, {"atoms": "Si2–O6", "group": "OH", "length_ang": 1.666, "bond_order": 0.76, "charge": -0.93, "hydrogen_bonds_accepted": 0}]}], "barrier": {"at_25_C_kJ_per_mol": {"ωB97M-V": 20.2, "PBE0-D3(BJ)": 24.6, "r²SCAN-D4": 17.6, "LC-ωPBE-D3(BJ)": 26.1, "CCSD(T)": 23.3, "ωB97M-V in C-PCM": 21.5}, "range_over_the_methods_kJ_per_mol": 8.5, "that_range_as_percent_of_ωB97M-V's_barrier": 42, "by_ωB97M-V_it_runs": "from the separate reactants to held point 1", "its_parts_by_ωB97M-V_kJ_per_mol": {"energy_in_a_vacuum": -126.0, "the_continuum": 110.7, "zero_point_energy": 6.1, "thermal_enthalpy": -0.9, "minus_T_times_entropy": 30.4}, "the_same_rise_by_the_structures'_B3LYP-D4_kJ_per_mol": 22.5}, "rates": [{"celsius": 25, "barrier_by_ωB97M-V_kJ_per_mol": 20.2, "log10_of_the_rate_per_second_with_1_mol_per_L_of_etchant": {"ωB97M-V": 9.3, "PBE0-D3(BJ)": 8.5, "r²SCAN-D4": 9.7, "LC-ωPBE-D3(BJ)": 8.2, "CCSD(T)": 8.7, "ωB97M-V in C-PCM": 9.0}, "log10_of_the_dilute_rate_constant_from_the_separate_reactants_by_ωB97M-V_L_per_mol_s": 9.3}, {"celsius": 80, "barrier_by_ωB97M-V_kJ_per_mol": 25.8, "log10_of_the_rate_per_second_with_1_mol_per_L_of_etchant": {"ωB97M-V": 9.1, "PBE0-D3(BJ)": 8.4, "r²SCAN-D4": 9.4, "LC-ωPBE-D3(BJ)": 8.2, "CCSD(T)": 8.6, "ωB97M-V in C-PCM": 9.1}}], "net_reaction": {"about": "That bond's reaction with the neutral reagent, between separate molecules in the continuum with no explicit water, each at 1 mol/L but for water, which is pure. Against eight measured equilibria, ωB97M-V's net reactions are 28 kJ/mol (109%) too favourable for the four in which HF replaces a borate's OH, and 6 (47%) off on average for the rest.", "smiles": "O + [SiH3][Si]([SiH3])([SiH3])Cl >> Cl + O[Si]([SiH3])([SiH3])[SiH3]", "free_energy_at_25_C_kJ_per_mol": {"ωB97M-V": 22.1, "PBE0-D3(BJ)": 27.0, "r²SCAN-D4": 20.6, "LC-ωPBE-D3(BJ)": 23.1, "CCSD(T)": 24.1, "ωB97M-V in C-PCM": 15.8}, "energy_without_thermal_terms_by_ωB97M-V_kJ_per_mol": 36.6}, "starts_in_the_search": 10897, "doubts": ["Some of these results are doubtful; see the notes after them."], "series": ["Si–Cl, with H or SiH₃ on the centre, in which what changes is the number of SiH₃ groups on the centre", "Si(SiH₃)₃–Cl with each etchant"], "structures_ang": {"the separate cluster": ["Si 0.657 1.879 1.065", "Si -0.379 0.236 -0.254", "Si 1.070 -0.647 -1.876", "Si -1.388 -1.443 1.040", "Cl -1.948 1.209 -1.313", "H -0.328 2.460 2.014", "H 1.196 2.957 0.197", "H 1.770 1.257 1.828", "H 1.616 0.451 -2.715", "H 2.188 -1.349 -1.195", "H 0.336 -1.608 -2.739", "H -2.103 -2.399 0.157", "H -0.334 -2.166 1.799", "H -2.352 -0.836 1.992"], "the reactants' complex": ["Si -0.473 -1.917 0.476", "Si 0.801 -0.015 -0.042", "Si -0.262 1.562 -1.416", "Si 1.702 0.973 1.887", "Cl 2.466 -0.725 -1.166", "O -3.500 -0.757 -1.578", "H -0.929 -2.587 -0.767", "H 0.384 -2.857 1.246", "H -1.641 -1.530 1.306", "H -0.681 0.931 -2.692", "H 0.703 2.655 -1.709", "H -1.443 2.128 -0.716", "H 2.460 -0.040 2.666", "H 0.600 1.513 2.725", "H 2.616 2.080 1.505", "H -2.802 -1.411 -1.725"], "held point 1": ["Si -0.606 1.275 1.709", "Si -0.704 0.096 -0.321", "Si 0.940 0.724 -1.880", "Si -0.886 -2.225 -0.044", "Cl -2.586 0.621 -1.215", "O 2.340 -0.245 1.072", "H -1.903 1.980 1.909", "H 0.475 2.293 1.690", "H -0.402 0.354 2.855", "H 0.263 1.186 -3.123", "H 1.771 1.841 -1.363", "H 1.814 -0.423 -2.229", "H -2.050 -2.522 0.833", "H -1.121 -2.860 -1.368", "H 0.338 -2.805 0.562", "H 2.317 0.709 0.913"], "the products' complex": ["Si -1.766 -1.299 1.119", "Si -0.313 0.000 -0.191", "Si 0.432 1.824 1.100", "Si 1.558 -1.315 -0.754", "Cl 0.448 2.192 -3.403", "O -1.174 0.483 -1.533", "H -2.955 -0.512 1.545", "H -2.243 -2.493 0.370", "H -1.049 -1.763 2.336", "H 1.048 1.319 2.358", "H 1.452 2.632 0.379", "H -0.699 2.722 1.461", "H 2.581 -0.533 -1.500", "H 2.189 -1.832 0.492", "H 1.163 -2.479 -1.594", "H -0.672 1.055 -2.185"]}, "notes_on_the_results": {"doubts": ["The highest point of the climb is held point 1, and no saddle, so the barrier is only a rough one."]}, "run_times": ["search by a learned potential (OrbMol-v2) plus a model of solvation, 3 runs (14 to 16 atoms): 21 to 1,249 s each on 16 vCPUs (AMD EPYC).", "convergence of saddles, with the descents to their ends, by B3LYP-D4 in C-PCM water, in PySCF (16 atoms): 291 s on 8 vCPUs (AMD EPYC).", "relaxation of the lowest candidates by B3LYP-D4 in C-PCM water, in PySCF, 2 runs (16 atoms): 132 to 309 s each on 8 vCPUs (AMD EPYC).", "vibrations by B3LYP-D4 in C-PCM water, in PySCF, 5 runs (14 to 16 atoms): 125 to 223 s each on 16 vCPUs (AMD EPYC, Intel Xeon).", "relaxation of the lowest candidates by B3LYP-D4 in C-PCM water, in PySCF, 5 runs (2 to 15 atoms): 13 to 36 s each on 4 vCPUs (AMD EPYC).", "search by a learned potential (OrbMol-v2) plus a model of solvation, 3 runs (2 to 3 atoms): 9 to 15 s each on 4 vCPUs (AMD EPYC).", "vibrations by B3LYP-D4 in C-PCM water, in PySCF, 3 runs (2 to 3 atoms): 4 to 7 s each on 4 vCPUs (AMD EPYC).", "def2-TZVPD single points in PySCF, in four functionals in SMD water, and in ωB97M-V also in C-PCM and a vacuum, 8 runs (2 to 16 atoms): 9 to 312 s each on 4 vCPUs (AMD EPYC, Intel Xeon)."]}